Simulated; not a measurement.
{"formula": "Na2PbVCl8", "space_group": "P2/m", "property": "refractive index and optical absorption", "method": {"name": "r²SCAN+U+rVV10 by independent particles, moved to HSE06's gap, without excitons, local fields, phonons or spin–orbit coupling", "program": "dft", "known_error": "We have no test on magnets, and in our tests on 54 other crystals with direct gaps over 1.2 eV, it missed the refractive index measured below the gap by 3% on average."}, "notes": ["HSE06 can hold up moments and open a false gap in a compound that is really a metal, as many with one d electron or a mixed valence are.", "The onsets share the error of HSE06's gap. In our tests on 44 magnetic insulators of 3d metals, HSE06 missed the measured gap, mostly an edge of absorption, by 0.7 eV on average, and was usually too wide.", "The remaining notes are on the crystal's structure and ground state.", "In our tests on five chlorides and bromides, the gap in r²SCAN with a U was up to 1.5 eV too narrow.", "r²SCAN+U+rVV10 can choose the wrong magnetic order, or give one to a crystal that really has none."], "caution": "Some of these results are doubtful; see the notes after them.", "values": {"refractive_index_at_long_wavelengths": 2.93, "electronic_permittivity": 8.57, "refractive_index_at_589_nm": 1.63, "refractive_index_at_589_nm_by_polarisation": {"along b": 1.19, "at 33° from a": 1.63, "at 31° from c": 2.0}, "birefringence_at_long_wavelengths": 1.676, "birefringence_at_589_nm": 0.804, "abbe_number": null, "onset_of_direct_absorption_at_1_per_μm_eV": 0.73, "onset_above_band_gap_eV": 0.01, "onset_of_direct_absorption_at_10_per_μm_eV": 0.77, "direct_absorption_at_589_nm_per_μm": 6.5, "efficiency_of_an_ideal_solar_cell_0.5_μm_thick_by_direct_absorption_percent": 24.2}, "structure": {"cell": {"a": 5.963, "b": 7.969, "c": 6.316, "beta": 91.81}, "sites": [["Na", "2i", 0, 0.2666, 0], ["Pb", "1g", 0.5, 0, 0.5], ["V", "1h", 0.5, 0.5, 0.5], ["Cl", "2m", 0.2235, 0, 0.1599], ["Cl", "2n", 0.2707, 0.5, 0.1926], ["Cl", "4o", 0.2743, 0.2849, 0.6467]], "relaxed_in": "r²SCAN+U+rVV10 (U = 1 eV on V)", "starting_structure": "a calculated one from the Alexandria database"}, "ground_state": {"method": "r²SCAN+U+rVV10", "program": "dft", "energy_above_hull_meV_per_atom": 62, "magnetic_order": "antiferromagnetic"}, "notes_on_the_results": {"notes": ["Every transition is moved up by 0.52 eV, which makes the least direct gap 0.73 eV, as in HSE06. That is also its band gap.", "The transition across r²SCAN+U+rVV10's least direct gap is weak: its Kane energy 2|p|²/m is 0.40 eV, as a mean over polarisations. The first transition at that point whose mean Kane energy is 1 eV or more lies 2.90 eV higher. But absorption is strong just above that gap, so the transition across the least direct gap doesn't describe the edge.", "Some polarisation reaches 1 per μm at 0.73 eV, and at 1.12 eV all of them do, a spread of 0.39 eV. The first polarisation lies at 45° from a and the last at 41° from a, 86° apart.", "Up to 8 eV, the mean ε₂, smoothed by 0.1 eV, has 8 peaks, of which the lowest in energy and the most prominent are 12 at 1.1 eV, 1.8 at 4.6 eV, 4.4 at 6.5 eV and 3.4 at 7.3 eV.", "Light of 589 nm lies above the direct gap, so the index there is the real part of a complex one, which we haven't tested and which can change fast with the wavelength. The mean index rises by 0.3290 from 656 to 486 nm, for an Abbe number of 1.9, which doesn't count, since the crystal absorbs at or near those wavelengths.", "Sunlight (AM1.5G) offers 59.2 mA/cm² above the band gap of 0.73 eV, of which a film 500 nm thick on a mirror, with no reflection at its front, absorbs 58.6. With only the radiative loss of a perfect absorber with that gap, a film's efficiency would be 24.2%. That is as uncertain as the absorption near the edge.", "The shift exceeds the gap that it corrects, so the strength of the absorption near the edge is uncertain. Where that absorption is strong, the index is uncertain too, even at long wavelengths. In a magnet one shift for all transitions is crude, and those within an ion's own shell, which colour many such crystals, are missing. If p, d or f levels of Pb form a band edge, spin–orbit coupling mixes them, which can brighten a weak or forbidden transition, though not one that parity forbids, and can shrink the spread between polarisations."]}, "run_times": {"this_property": ["HSE06 single point with band energies, 3 runs (24 atoms, 16 k-points, spin-polarised): from 37 s (bands at 7 k-points) to 39 s (bands at 8 k-points) on 32 vCPUs (AMD EPYC), summing to 1.9 min.", "PBEsol+U single point, 2 runs (24 atoms, 4 k-points, spin-polarised): 7 s each on 4 vCPUs (AMD EPYC).", "PBEsol+U search for the lowest filling of the orbitals (24 atoms, 4 k-points, spin-polarised, light settings): 28 s on 4 vCPUs (AMD EPYC).", "r²SCAN+U+rVV10 single point with independent-particle optics (24 atoms, 140 k-points, 70-point k-mesh for the optics, 220 bands, k·p interpolation between the k-points, spin-polarised): 1.7 min on 16 vCPUs (AMD EPYC).", "r²SCAN+U+rVV10 single point with independent-particle optics (24 atoms, 140 k-points, 1 k-point for the optics, 40 empty bands, spin-polarised): 89 s on 16 vCPUs (AMD EPYC).", "Together these used 1.9 vCPU-hours."]}}